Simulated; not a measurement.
{"series": "Loss of OH2 from Ti(OH2)Z4 as a neutral molecule, in the gas", "what_changes": "the ligand Z, which stays", "about": "These values are gathered from the members' own records, and the series may have further members that aren't given here. A pair of members is compared in the methods that have both. The methods disagree on it if two put it in opposite orders, each by more than any stated margin, and it's otherwise too close to tell if one is within that margin. Signs are counted likewise. A percentage is null where the mean size is within the margin. Agreement between methods doesn't show that they're right.", "quantities": [{"quantity": "the reaction's enthalpy at 298 K, in kJ/mol", "methods_and_checks": ["Single points, in Gaussian bases, on PBE0-D3(BJ) structures, with shared vibrational and spin–orbit terms. CCSD(T) is in a triple-zeta basis, with MP2's correction to quadruple zeta. A member may never have been made. The check that follows covers only the members that are marked as within it. On 25 measured binding enthalpies of neutral ligands (mostly CO on transition metals, and amines and ethers on group 13), ωB97M-V is off by a mean of 13 kJ/mol (12%), and misses the marks that were set beforehand."], "members": [{"member": "TiF4(OH2) (Z = F)", "ωB97M-V": 47.3, "PBE0-D3(BJ)": 43.4, "r²SCAN-D4": 49.4, "ωB97M(2)": 46.9, "CCSD(T)": 50.0}, {"member": "TiCl4(OH2) (Z = Cl)", "ωB97M-V": 31.6, "PBE0-D3(BJ)": 29.6, "r²SCAN-D4": 32.4, "ωB97M(2)": 30.0, "CCSD(T)": 29.4}, {"member": "Ti(NMe2)4(OH2) (Z = NMe2, dimethylamido)", "note": "In the lowest form found, OH2 is only loosely held, over 1.3 times the sum of the covalent radii from the centre.", "ωB97M-V": 20.0, "PBE0-D3(BJ)": 21.2, "r²SCAN-D4": 23.0, "ωB97M(2)": 20.4, "CCSD(T)": 20.4}, {"member": "Ti(OMe)4(OH2) (Z = OMe, methoxo)", "ωB97M-V": 36.0, "PBE0-D3(BJ)": 30.5, "r²SCAN-D4": 37.6, "ωB97M(2)": 36.9, "CCSD(T)": 39.2}], "agreement": {"margin": 4.0, "all methods": {"on_each_member's_sign": {"agree": 4, "disagree": 0}, "on_each_pair's_order": {"agree": 5, "disagree": 0, "too_close_to_tell": 1}}, "PBE0-D3(BJ) against ωB97M-V": {"on_each_member's_sign": {"agree": 4, "disagree": 0}, "on_each_pair's_order": {"agree": 5, "disagree": 0, "too_close_to_tell": 1}, "mean_difference": -2.55, "mean_absolute_difference_as_percent_of_the_mean_size": 9.3, "mean_absolute_difference_in_changes_between_members_as_percent_of_their_mean_size": 25.5}, "r²SCAN-D4 against ωB97M-V": {"on_each_member's_sign": {"agree": 4, "disagree": 0}, "on_each_pair's_order": {"agree": 6, "disagree": 0}, "mean_difference": 1.88, "mean_absolute_difference_as_percent_of_the_mean_size": 5.6, "mean_absolute_difference_in_changes_between_members_as_percent_of_their_mean_size": 8.2}, "ωB97M(2) against ωB97M-V": {"on_each_member's_sign": {"agree": 4, "disagree": 0}, "on_each_pair's_order": {"agree": 6, "disagree": 0}, "mean_difference": -0.175, "mean_absolute_difference_as_percent_of_the_mean_size": 2.4, "mean_absolute_difference_in_changes_between_members_as_percent_of_their_mean_size": 9.6}, "CCSD(T) against ωB97M-V": {"on_each_member's_sign": {"agree": 4, "disagree": 0}, "on_each_pair's_order": {"agree": 6, "disagree": 0}, "mean_difference": 1.03, "mean_absolute_difference_as_percent_of_the_mean_size": 6.3, "mean_absolute_difference_in_changes_between_members_as_percent_of_their_mean_size": 21.4}}}, {"quantity": "the length of the bond that breaks, in Å", "methods_and_checks": ["Relaxed in PBE0-D3(BJ), in the DFT code. On 33 measured gas-phase bond lengths, PBE0-D3(BJ) is off by a mean of 0.009 Å (0.5%), and passes the marks that were set beforehand."], "members": [{"member": "TiF4(OH2) (Z = F)", "PBE0-D3(BJ)": 2.295}, {"member": "TiCl4(OH2) (Z = Cl)", "PBE0-D3(BJ)": 2.288}, {"member": "Ti(OMe)4(OH2) (Z = OMe, methoxo)", "PBE0-D3(BJ)": 2.386}]}]}